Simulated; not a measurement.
{"formula": "SnO", "space_group": "P4/nmm", "property": "a dopant's or impurity's charge states, levels and formation energy", "of": {"defect": "Sr on Sn's site"}, "series": ["Guests on Sn's site in SnO (P4/nmm)", "Sr on Sn's site in different crystals"], "results": {"r²SCAN+rVV10": {"method": {"name": "r²SCAN+rVV10 supercell at one k-point, searched from several starting structures in PBEsol, corrected for its size, and set against HSE06's band edges, with the energies of the states that are stable or nearly so from a larger supercell of 100 atoms at four k-points", "program": "VASP 6.6.1 for the supercells and the alignment of the band edges, and our DFT code for the host's permittivities, gap in HSE06 and competing phases, with our own scripts for the search, the relaxations and the size correction", "known_error": "As it's run here, against 16 measured levels of s and p elements on a site (12 in Si or Ge), this method was 0.09 eV off on average, or 7% of the gap (34% at worst), where guessing mid-gap is 31% off. That passed our mark. It gave no value for 2 more. For impurities of all sorts it missed our pass mark in Ge, since it lacked over a fifth of the levels and it often mistook the change from one guest to another: 29 levels were 24% of the gap off on average, and mostly too high. The tests of the method as it's run here weren't blind: the calculation, and our rules for which values count, were refined after results on those cases had been seen, though nothing was fitted to them. Formation energies were checked only for 8 interstitial 3d metals in Si, and were 0.43 eV (16%) from measured ones on average, and mostly too low.", "formation_energies": "They are VASP's, all raised by 0.01 eV, which is our DFT code's difference from it on single points at a charge of 0, each with its own elements. That is because VASP's PAW files here are lighter."}, "values": {"host_band_gap_in_HSE06_eV": 0.27, "stable_charges": [0], "transition_levels": [], "formation_energy_with_fermi_level_at_valence_band_top_eV": {"0": 0.88}, "formation_energy_with_fermi_level_in_mid_gap_eV": 0.88, "growth_for_these_energies": {"favours_the_defect": "most", "chemical_potentials_from_elements_at_0_K_eV": {"Sr": -4.01, "Sn": 0.0}, "in_equilibrium_with": ["the phases into which the crystal would decompose, in its place", "elemental Sn", "solid SnO₂ from the Materials Project", "solid SrSnO₃ from the Materials Project"]}}, "bader_charges": {"method": "Bader's partition of r²SCAN+rVV10's density in our DFT code, on VASP's structures and spins, in units of e. They are usually much smaller than formal charges.", "by_the_cell's_charge": {"0": {"guest": 1.54, "atom_that_it_replaces": 1.33, "nearest_neighbours": [{"element": "O", "count": 4, "mean_charge": -1.35, "in_the_perfect_crystal": -1.33}]}}}, "second_code": {"method": "Our DFT code repeated the stable states in r²SCAN+rVV10 as single points on VASP's structures and spins, with its own PAW files and its own energies of the elements. It then searched each for a lower electronic state, with the spin free and the atoms held. The structures, the band edges, any change in a larger supercell and any hydrogen-like estimate are taken from the first calculation, so those aren't checked.", "formation_energy_from_the_elements_in_mid_gap": {"VASP_eV": -3.14, "dft_eV": -3.13, "difference_as_percent": 0.2}, "search_by_charge": {"0": "It found no state more than 0.05 eV lower."}}}, "HSE06": {"method": {"name": "HSE06 supercell at one k-point, with the atoms relaxed from where r²SCAN+rVV10 left them after a search in PBEsol, and corrected for its size, with r²SCAN+rVV10's changes of energy in a larger supercell of 100 atoms at four k-points", "program": "Our DFT code, after the semilocal runs in VASP 6.6.1, with our own scripts for the search, the relaxations and the size correction", "known_error": "As it's run here, against 18 measured levels of s and p elements on a site (13 in Si or Ge), this method was 0.08 eV off on average, or 9% of the gap (36% at worst), and mostly too high, where guessing mid-gap is 32% off. That passed our mark. For impurities of all sorts it missed our pass mark in Ge, since it lacked over a fifth of the levels and it often mistook the change from one guest to another: 30 levels were 24% of the gap off on average, and mostly too high. The tests of the method as it's run here weren't blind: the calculation, and our rules for which values count, were refined after results on those cases had been seen, though nothing was fitted to them."}, "values": {"host_band_gap_eV": 0.33, "stable_charges": [0], "transition_levels": []}}, "DD-RSH-CAM": {"method": {"name": "DD-RSH-CAM supercell at one k-point, with the atoms relaxed from where r²SCAN+rVV10 left them after a search in PBEsol, and corrected for its size, with r²SCAN+rVV10's changes of energy in a larger supercell of 100 atoms at four k-points", "program": "Our DFT code, after the semilocal runs in VASP 6.6.1, with our own scripts for the search, the relaxations and the size correction", "known_error": "As it's run here, against 16 measured levels of s and p elements on a site (13 in Si or Ge), this method was 0.10 eV off on average, or 10% of the gap (42% at worst), and mostly too high, where guessing mid-gap is 31% off. That passed our mark. It gave no value for 2 more. For impurities of all sorts it missed our pass mark in Ge, since it lacked over a fifth of the levels and it often mistook the change from one guest to another: 30 levels were 23% of the gap off on average, and mostly too high. The tests of the method as it's run here weren't blind: the calculation, and our rules for which values count, were refined after results on those cases had been seen, though nothing was fitted to them."}, "values": {"host_band_gap_eV": 0.56, "stable_charges": [0], "transition_levels": []}}}, "agreement": "The functionals r²SCAN+rVV10, HSE06 and DD-RSH-CAM agree that this defect stays neutral, with no donor or acceptor level. These results aren't independent: the hybrids start from r²SCAN+rVV10's structures and spins, or from each other's, and try no other charge, and r²SCAN+rVV10 takes HSE06's band edges.", "formation_energy_from_the_elements_in_mid_gap": {"about": "The guest comes from its element at 0 K, and any atom that it replaces returns to its own, so no compound limits their chemical potentials. The Fermi level is in the middle of HSE06's gap, and each method has its own lowest charge there. The elements have r²SCAN's structures and magnetic orders in each method, but for weak moments and moves worth under 0.05 eV, and any change that r²SCAN found in a larger supercell is added in each. Unless it's noted otherwise, the r²SCAN and rev-vdW-DF2 values are VASP's, shifted by our DFT code's difference from it on single points in r²SCAN. The HSE06 value comes from the same code and supercells as its levels, with no dispersion forces. The rev-vdW-DF2 value comes from single points in VASP on r²SCAN's structures and spins, at each charge within 0.5 eV of the lowest in r²SCAN. HSE06's and rev-vdW-DF2's formation energies haven't been checked against measurements.", "r²SCAN+rVV10": {"program": "VASP, shifted towards our DFT code", "charge": 0, "energy_eV": -3.13}, "HSE06": {"program": "our DFT code", "charge": 0, "energy_eV": -3.07, "by_charge_with_fermi_level_at_valence_band_top_eV": {"0": -3.07}}, "rev-vdW-DF2": {"program": "VASP, shifted towards our DFT code", "charge": 0, "energy_eV": -2.7}, "agreement": {"on_the_sign": "they agree", "spread_eV": 0.43, "spread_as_percent_of_the_mean_size": 14}}, "explaining_quantities": {"about": "These are for the first supercell, and the charges that came out stable, except those whose energy is only an estimate. Each functional relaxes from the last one's structure, and stops once it's predicted to gain under 8 meV more (16 in r²SCAN, after its first step), so distances may be a few hundredths of an Å off its own minimum, or still the last one's. One k-point can split bonds that should be equal, by as much as 6% for a soft centre in a narrow gap, and so a splitting of that size doesn't show a real distortion. A guest's move off its site may be false too. Orbitals are Kohn–Sham ones at the supercell's one k-point, which misses the band edges, and count from that functional's own valence-band top with no correction for the cell's charge, so they aren't transition levels. The nearest atoms needn't all be bonded.", "host_band_edges_on_r²SCAN+rVV10's_structure_with_the_mean_potentials_aligned": {"r²SCAN+rVV10": {"valence_band_top_eV": 0.0, "conduction_band_bottom_eV": 0.03}, "HSE06": {"valence_band_top_eV": -0.16, "conduction_band_bottom_eV": 0.11}}, "host_static_permittivity_in_r²SCAN_principal_values": [12.6, 22.2, 22.2], "r²SCAN+rVV10": {"moments_and_shares": "within VASP's atomic spheres", "nearest_atoms_of_the_replaced_atom_Å": {"O": [2.22, 2.22, 2.22, 2.22]}, "by_charge": {"0": {"nearest_atoms_Å": {"O": [2.44, 2.44, 2.44, 2.44]}, "guest_off_its_site_Å": 0.15, "largest_move_of_a_host_atom_Å": 0.14, "the_cell's_moment_μB": 0, "highest_filled_orbital": {"eV": -0.27, "percent_on_the_guest": 1}, "lowest_empty_orbital": {"eV": 1.04, "percent_on_the_guest": 3}}}}, "HSE06": {"moments_and_shares": "Hirshfeld's and Voronoi's, in our DFT code", "nearest_atoms_of_the_replaced_atom_Å": {"O": [2.21, 2.21, 2.21, 2.21]}, "by_charge": {"0": {"nearest_atoms_Å": {"O": [2.41, 2.41, 2.41, 2.41]}, "guest_off_its_site_Å": 0.11, "largest_move_of_a_host_atom_Å": 0.16, "the_cell's_moment_μB": 0, "highest_filled_orbital": {"eV": -0.33, "percent_on_the_guest": 1}, "lowest_empty_orbital": {"eV": 1.42, "percent_on_the_guest": 4}}}}, "DD-RSH-CAM": {"moments_and_shares": "Hirshfeld's and Voronoi's, in our DFT code", "nearest_atoms_of_the_replaced_atom_Å": {"O": [2.2, 2.2, 2.2, 2.2]}, "by_charge": {"0": {"nearest_atoms_Å": {"O": [2.42, 2.42, 2.42, 2.42]}, "guest_off_its_site_Å": 0.14, "largest_move_of_a_host_atom_Å": 0.15, "the_cell's_moment_μB": 0, "highest_filled_orbital": {"eV": -0.31, "percent_on_the_guest": 1}, "lowest_empty_orbital": {"eV": 1.66, "percent_on_the_guest": 4}}}}}, "structure": {"host": {"relaxed_in": "r²SCAN+rVV10", "relaxed_by": "our DFT code", "origin_choice": 2, "cell": {"a": 3.795, "c": 4.767}, "sites": [["Sn", "2c", 0.25, 0.25, 0.2403], ["O", "2a", 0.75, 0.25, 0]], "starting_structure": "a measured one from the Crystallography Open Database"}, "defect_in_r²SCAN+rVV10": {"supercell_vectors_Å": [[7.589, -3.795, 4.767], [3.795, 7.589, -4.767], [-3.795, 7.589, 4.767]], "the_16_nearest_atoms_from_the_guest_by_charge_Å": {"0": [["O", 2.01, 0.0, -1.37], ["O", -2.02, 0.0, -1.36], ["O", 0.01, 2.01, -1.38], ["O", -0.01, -2.01, -1.37], ["Sn", 1.89, -1.84, 2.39], ["Sn", -1.88, -1.87, 2.39], ["Sn", 1.87, 1.87, 2.4], ["Sn", -1.9, 1.87, 2.39], ["Sn", 1.89, -1.89, -2.47], ["Sn", -1.92, -1.9, -2.44], ["Sn", -1.89, 1.9, -2.47], ["Sn", 1.9, 1.89, -2.47], ["Sn", -0.02, -3.8, -0.18], ["Sn", 0.0, 3.8, -0.19], ["Sn", 3.8, 0.0, -0.18], ["Sn", -3.82, 0.01, -0.18]]}}}, "notes": {"on all the methods": ["Charges from +2 to −2 were calculated, in a supercell of 48 atoms whose images lie 9.7 Å apart. There, at one mean-value k-point, away from Γ, VASP relaxed 18 defect structures with PBEsol, and then, with r²SCAN+rVV10, the best at each charge that the defect held. A relaxation stops, often at its first step in the second functional, once it is predicted to gain under 4 meV more in the first or 8 meV in the second (16 after its first step), and that gain is counted. One that runs out of steps may have up to 50 meV left. The size correction (after Kumagai and Oba) uses a static permittivity of 13 to 22 by axis. That permittivity may not be converged. Of the structures in PBEsol, 4 began from random distortions, at a charge of 0. Where PBEsol left other forms near the best there, the lowest few were relaxed in r²SCAN+rVV10 too. That stage found no clearly lower state that is counted.", "An electron that might trap itself beside it wasn't sought.", "Only the nearest neighbours are listed, so longer bonds may be left out.", "Every value leaves out spin–orbit coupling.", "The host was relaxed with its symmetry kept. On a coarser k-mesh that both codes took, VASP's gap with the supercell's PAW files differs from our DFT code's in HSE06 by +0.017 eV (+6.2%), and in DD-RSH-CAM by +0.030 eV (+8.4%).", "DD-RSH-CAM's share of exact exchange comes from the electronic permittivity in r²SCAN, and wasn't made self-consistent. Fitted to the screening in the random-phase approximation on r²SCAN's bands, its inverse range is 1.30 Å⁻¹.", "The search can still miss a lower structure. In 91 settled defects of a random sample, twelve further random starting structures at each charge that they held lowered the least energy at some Fermi level by over 0.1 eV in 11, in r²SCAN's first supercell. The median of those falls was 0.4 eV (17% of the gap), and the largest 1.9 eV. Counting unstable charges too, 27 of 424 states fell by over 0.1 eV. This record's values include no such further random structures.", "To scale any error here, 0.1 eV is 37% of this crystal's gap in HSE06. The tests and other runs of ours that the methods' notes cite mostly used earlier builds of the programs."], "on r²SCAN+rVV10": ["Aligned by the mean electrostatic potential, HSE06's valence-band top lies 0.16 eV below r²SCAN+rVV10's, and its conduction-band bottom 0.08 eV above r²SCAN+rVV10's, whose gap is 0.03 eV with the supercell's settings. Since its bands meet or nearly do, r²SCAN+rVV10's edges needn't be the same states as HSE06's, so whatever rests on them is rough. Unless it is said below, a deep level stays put while those edges move, so its depth changes by that edge's shift.", "With r²SCAN+rVV10, VASP also relaxed the states that are stable or nearly so in a larger supercell, of 100 atoms whose images lie 12.3 Å apart, and corrected them likewise. That changed their energies by +0.07 eV at 0. In that cell they and the perfect crystal were last relaxed with four k-points in place of one, which by itself changed their energies by up to 0.02 eV. The results include those changes, while the structures are the first cell's. Any other charge takes the change of the nearest one that was repeated. Counting from the valence-band top, the first cell alone gave no level in the gap.", "The defect is neutral at every Fermi level, with no level in the gap.", "At a charge of 0, it has 4 O at 2.44 Å, where Sn had 4 O at 2.22 Å.", "These energies put the crystal 40 meV per atom above its competing phases of other formulas, so it is taken as level with them, which narrows the chemical potentials' range or fixes them.", "With the Fermi level at the valence-band top, the formation energy is 5.71 eV at a charge of +2. By these runs that charge is never stable, and in a larger cell the defect may not keep it.", "O₂ is taken as no richer than at 1000 K and 1 bar, and all else is at 0 K.", "The chemical potentials rest on energies at 0 K in r²SCAN+rVV10, by our DFT code, of the elements, the host and any competing phases, each relaxed within its symmetry and searched for lower magnetic states in small cells. Those phases were picked from lists of known and predicted crystals by earlier calculations and learned potentials' estimates, so one may have been missed. Unmeasured cells that seem to be only the host with a little of the guest weren't counted."], "on HSE06": ["Our DFT code then relaxed the perfect cell and two of the defect's structures in HSE06, on the same lattice but without dispersion forces. The perfect cell's atoms moved by up to 0.02 Å, which gained 0.05 eV, and the defect's structures were given the same moves beforehand. The valence-band top and the gap of 0.33 eV are HSE06's by our DFT code for the crystal's own cell, whose atoms were relaxed likewise, but on a k-mesh and with its symmetry kept. That widened the gap by 0.06 eV.", "At each structure's end our DFT code searched for a lower electronic state, with the net spin free. The atoms were held in that search, so it can miss a state that is lower only once they have moved. For the states that count it found none more than 0.03 eV lower.", "With r²SCAN+rVV10, VASP also relaxed the states that are stable or nearly so in a larger supercell, of 100 atoms whose images lie 12.3 Å apart, and corrected them likewise. That changed their energies by +0.07 eV at 0. In that cell they and the perfect crystal were last relaxed with four k-points in place of one, which by itself changed their energies by up to 0.02 eV. HSE06 wasn't run in that cell, and its energies at those charges are given the same changes. Any other charge takes the change of the nearest one that was repeated.", "The defect is neutral at every Fermi level, with no level found in the gap. No positive state was found to be stable in the gap. No negative state was found to be stable in the gap.", "Counting from the valence-band top, the study from r²SCAN+rVV10's energies, in HSE06's gap of 0.27 eV on r²SCAN's structure, has no level in the gap.", "At a charge of 0, it has 4 O at 2.41 Å, where Sn had 4 O at 2.21 Å.", "The defect's own relaxation in HSE06 gained 0.04 eV at +2 and 0.00 eV at 0."], "on DD-RSH-CAM": ["Our DFT code then relaxed the perfect cell and two of the defect's structures in DD-RSH-CAM, on the same lattice but without dispersion forces. The perfect cell's atoms moved by up to 0.03 Å, which gained 0.26 eV, and the defect's structures were given the same moves beforehand. The valence-band top and the gap of 0.56 eV are DD-RSH-CAM's by our DFT code for the crystal's own cell, whose atoms were relaxed likewise, but on a k-mesh and with its symmetry kept. That widened the gap by 0.20 eV. DD-RSH-CAM's share of exact exchange falls from 100% at short range to 13% at long range, which is the inverse of the crystal's electronic permittivity, and is half way between at 0.4 Å.", "At each structure's end our DFT code searched for a lower electronic state, with the net spin free. The atoms were held in that search, so it can miss a state that is lower only once they have moved. For the states that count it found none more than 0.03 eV lower.", "With r²SCAN+rVV10, VASP also relaxed the states that are stable or nearly so in a larger supercell, of 100 atoms whose images lie 12.3 Å apart, and corrected them likewise. That changed their energies by +0.07 eV at 0. In that cell they and the perfect crystal were last relaxed with four k-points in place of one, which by itself changed their energies by up to 0.02 eV. DD-RSH-CAM wasn't run in that cell, and its energies at those charges are given the same changes. Any other charge takes the change of the nearest one that was repeated.", "The defect is neutral at every Fermi level, with no level found in the gap. No positive state was found to be stable in the gap. No negative state was found to be stable in the gap.", "Counting from the valence-band top, the study from r²SCAN+rVV10's energies, in HSE06's gap of 0.3 eV, has no level in the gap.", "At a charge of 0, it has 4 O at 2.42 Å, where Sn had 4 O at 2.20 Å.", "The defect's own relaxation in DD-RSH-CAM gained 0.08 eV at +2 and 0.01 eV at 0.", "In our tests on oxides of Zn, Cd or main-group metals, DD-RSH-CAM's gap was usually wider than the measured one, in nine of them by 0.7 eV on average. So this gap may be too wide, and levels may lie nearer one edge or both than is given."]}, "run_times": ["HSE06 single point, with a search for lower states, in our DFT code (48 atoms): 163 s on 8 vCPUs (AMD EPYC).", "HSE06 relaxation, with a search for lower states, in our DFT code, 3 runs (48 atoms): 127 to 835 s each on 8 vCPUs (AMD EPYC, Intel Xeon).", "HSE06 band edges of the host in our DFT code (4 atoms): 5 s on 16 vCPUs (AMD EPYC).", "HSE06 relaxation of the host's own cell in our DFT code (4 atoms): 30 s on 8 vCPUs (Intel Xeon).", "HSE06 band edges of the host in our DFT code (4 atoms): 15 s on 8 vCPUs (AMD EPYC).", "DD-RSH-CAM single point, with a search for lower states, in our DFT code (48 atoms): 249 s on 8 vCPUs (AMD EPYC).", "DD-RSH-CAM relaxation, with a search for lower states, in our DFT code, 3 runs (48 atoms): 233 to 513 s each on 8 vCPUs (AMD EPYC, Intel Xeon).", "DD-RSH-CAM band edges of the host in our DFT code (4 atoms): 12 s on 16 vCPUs (AMD EPYC).", "DD-RSH-CAM relaxation of the host's own cell in our DFT code (4 atoms): 20 s on 8 vCPUs (AMD EPYC).", "DD-RSH-CAM band edges of the host in our DFT code (4 atoms): 45 s on 8 vCPUs (Intel Xeon).", "HSE06 single point of a reference in our DFT code, 2 runs (1 to 2 atoms): 17 to 22 s each on 8 vCPUs (AMD EPYC).", "r²SCAN+rVV10 single point, with a search for lower states, in our DFT code, 2 runs (48 atoms): 29 to 48 s each on 8 vCPUs (AMD EPYC, Intel Xeon).", "r²SCAN+rVV10 single point of a reference in our DFT code, 2 runs (1 to 2 atoms): 4 to 6 s each on 8 vCPUs (Intel Xeon)."]}